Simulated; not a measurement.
{"formula": "RbCu2Br3", "space_group": "Cmcm", "property": "band gap", "method": {"name": "HSE06, without phonons or spin–orbit coupling, but for the values that name the coupling", "program": "dft", "known_error": "In our tests on 80 compounds of Cu or Ag, HSE06 missed the measured gap by 0.35 eV on average, and was usually too narrow."}, "notes": ["The remaining notes are on the crystal's structure and ground state.", "r²SCAN binds monovalent Cu in halides too weakly against divalent Cu and the metal, by 0.3 to 0.5 eV for each Cu atom in our tests against measurement. So it makes the real CuCl, CuBr and CuI unstable, and halides with less Cu too stable."], "values": {"band_gap_eV": 3.4, "gap_type": "direct", "valence_top_at": "Γ", "conduction_bottom_at": "Γ", "least_direct_gap_eV": 3.4, "band_gap_with_spin_orbit_eV": 3.38}, "structure": {"cell": {"a": 10.051, "b": 12.448, "c": 5.197}, "sites": [["Rb", "4c", 0, 0.1964, 0.25], ["Cu", "8e", 0.3294, 0, 0], ["Br", "4c", 0, 0.6115, 0.25], ["Br", "8g", 0.2089, 0.8691, 0.25]], "relaxed_in": "r²SCAN+rVV10", "starting_structure": "a calculated one from the Materials Project"}, "ground_state": {"method": "r²SCAN+rVV10", "program": "dft", "energy_above_hull_meV_per_atom": 5, "band_gap_eV": 2.13, "magnetic_order": "none"}, "notes_on_the_results": {"notes": ["The gap with spin–orbit coupling is HSE06's, less the 0.02 eV that the coupling takes from the gap in r²SCAN on this structure."]}, "run_times": {"this_property": ["HSE06 single point with band energies (12 atoms, 45 k-points, bands at 6 k-points): 24 s on 16 vCPUs (AMD EPYC).", "r²SCAN single point (12 atoms, 32 k-points): 9 s on 4 vCPUs (Intel Xeon Platinum 8488C).", "r²SCAN single point (12 atoms, 120 k-points): 15 s on 16 vCPUs (Intel Xeon).", "r²SCAN single point with band energies, 2 runs (12 atoms, 32 k-points): 7 s (bands at 5 k-points) and 20 s (bands at 58 k-points) on 4 vCPUs (Intel Xeon).", "r²SCAN+SOC single point with band energies (12 atoms, 32 k-points, with a search for the band edges over many further k-points): 11 s on 16 vCPUs (AMD EPYC).", "Together these used 16 vCPU-minutes.", "Of these, the runs added for a study of the band edges with spin–orbit coupling (methods run: r²SCAN, r²SCAN+SOC) used 9.3 vCPU-minutes.", "A calculation may also rest on runs that weren't added for it."]}}